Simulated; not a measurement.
{"material": "amorphous Be₀.₈La₀.₂O₀.₆₇N₀.₂₉ on 4H-SiC", "family": "amorphous insulators on GaN and silicon carbide", "design": {"channel": "4H-SiC", "host": "Be", "guest": "La", "share": 0.2, "nitrogen": 0.3}, "what": "one periodic stack of amorphous Be₀.₈La₀.₂O₀.₆₇N₀.₂₉ and 4H-SiC(0001), with two interfaces", "formula": "Be52La13C120H24N21O52Si120", "method": "Quenched from the melt with the learned potential PET-MAD, and partly relaxed in r²SCAN with the channel's inner planes held. The barriers use this stack's line-up, HSE06 edges for the channel, and dielectric-dependent PBE0 edges for the vibrating glass. The channel is two mirrored halves, whose backs are capped with hydrogen and face each other across a gap.", "check_against_measurements": {"summary": "Barriers for holes were compared with 18 photoemission values from three groups, mostly of simple oxides on GaN. A change of insulator within one group's values was 0.63 eV off, against 1.03 eV for predicting no change, but among the metal oxides alone it was hardly better than predicting no change. Barriers for electrons failed the same check (1.6 eV off, no better than no change), and oxynitrides, the interface's own dipole and the other properties are unchecked.", "properties": {"barrier for holes": {"bar": "missed, with an error in a change of 0.63 eV, where 0.5 was allowed and predicting no change gives 1.03", "least_change_taken_as_resolved": "0.65 eV"}}, "failed": {"barrier for electrons": "an error in a change of 1.63 eV, against a bar of 0.50 and 1.60 for predicting no change"}}, "known_limit": "Against 12 measured cases on GaN and SiC, ten of this method's conduction edges were within about 0.8 eV, as often high as low. MgO's was about 3 eV too low, and that of an oxide of Al and Ti 1.5 eV too high. So a change in the barrier for electrons between insulators was no better than predicting none.", "caveats": ["By our own rule, a cell is partly crystallised if its cations' strongest Bragg peak is over half a perfect crystal's. Glassy ones have 0.15 to 0.4 of it, and some lie between.", "The hybrid's gaps of these glasses can miss those of real films by about 2 eV either way. Silica's is 9.9 eV against a measured 8.9 (Afanas'ev and Stesmans, 2000), and MgO's barriers on GaN are 2.3 eV for holes and 0.1 for electrons, against a measured 1.2 and 2.8 (Supardan and colleagues, 2019)."], "quench_ps": 14.1, "partly_crystallised": false, "strongest_bragg_peak_of_the_cations": 0.157, "barriers_ev": {"electrons": 0.992, "holes": 1.012}, "r2scan_gap_at_one_k_point_ev": 2.341, "largest_force_left_ev_angstrom": 0.048, "structure_from_learned_potential": {"lattice_angstrom": [[9.228, 5.328, 0.0], [-9.228, 5.328, 0.0], [0.0, 0.0, 44.71]], "sites_fractional": [["Si", 0.0016, 0.5035, 0.6122], ["Si", 0.1673, 0.8409, 0.6123], ["Si", 0.9878, 0.9903, 0.6146], ["Si", 0.1666, 0.3407, 0.6144], ["Si", 0.3343, 0.6708, 0.6112], ["Si", 0.334, 0.1705, 0.6127], ["Si", 0.5001, 0.498, 0.6136], ["Si", 0.6601, 0.8368, 0.6125], ["Si", 0.4958, 0.0038, 0.6137], ["Si", 0.6636, 0.331, 0.612], ["Si", 0.8325, 0.661, 0.613], ["Si", 0.827, 0.1669, 0.614], ["C", 0.1674, 0.6717, 0.5988], ["C", 0.3321, 0.004, 0.5982], ["C", 0.1614, 0.1668, 0.6018], ["C", 0.3344, 0.5022, 0.5993], ["C", 0.497, 0.8372, 0.5982], ["C", 0.4984, 0.3348, 0.5979], ["C", 0.6661, 0.669, 0.6007], ["C", 0.8291, 0.0002, 0.5992], ["C", 0.6626, 0.1654, 0.5981], ["C", 0.8329, 0.4979, 0.5982], ["C", 0.9967, 0.8301, 0.5988], ["C", 0.9984, 0.3342, 0.5997], ["Si", 0.1667, 0.6679, 0.5564], ["Si", 0.3336, 0.001, 0.5563], ["Si", 0.1654, 0.1668, 0.5577], ["Si", 0.3335, 0.4998, 0.5567], ["Si", 0.4998, 0.8346, 0.5562], ["Si", 0.4995, 0.3333, 0.5563], ["Si", 0.6667, 0.6672, 0.5571], ["Si", 0.8326, 0.0001, 0.5569], ["Si", 0.6657, 0.166, 0.5566], ["Si", 0.8335, 0.4995, 0.5563], ["Si", 0.9993, 0.8327, 0.5567], ["Si", 0.9994, 0.333, 0.557], ["C", 0.1667, 0.5, 0.5427], ["C", 0.3333, 0.8333, 0.5427], ["C", 0.1667, 1.0, 0.5427], ["C", 0.3333, 0.3333, 0.5427], ["C", 0.5, 0.6667, 0.5427], ["C", 0.5, 0.1667, 0.5427], ["C", 0.6667, 0.5, 0.5427], ["C", 0.8333, 0.8333, 0.5427], ["C", 0.6667, 1.0, 0.5427], ["C", 0.8333, 0.3333, 0.5427], ["C", 0.0, 0.6667, 0.5427], ["C", 0.0, 0.1667, 0.5427], ["Si", 0.1667, 0.5, 0.5003], ["Si", 0.3333, 0.8333, 0.5003], ["Si", 0.1667, 1.0, 0.5003], ["Si", 0.3333, 0.3333, 0.5003], ["Si", 0.5, 0.6667, 0.5003], ["Si", 0.5, 0.1667, 0.5003], ["Si", 0.6667, 0.5, 0.5003], ["Si", 0.8333, 0.8333, 0.5003], ["Si", 0.6667, 1.0, 0.5003], ["Si", 0.8333, 0.3333, 0.5003], ["Si", 0.0, 0.6667, 0.5003], ["Si", 0.0, 0.1667, 0.5003], ["C", 0.1667, 0.6667, 0.4862], ["C", 0.3333, 0.0, 0.4862], ["C", 0.1667, 0.1667, 0.4862], ["C", 0.3333, 0.5, 0.4862], ["C", 0.5, 0.8333, 0.4862], ["C", 0.5, 0.3333, 0.4862], ["C", 0.6667, 0.6667, 0.4862], ["C", 0.8333, 0.0, 0.4862], ["C", 0.6667, 0.1667, 0.4862], ["C", 0.8333, 0.5, 0.4862], ["C", 0.0, 0.8333, 0.4862], ["C", 0.0, 0.3333, 0.4862], ["Si", 0.1667, 0.6667, 0.444], ["Si", 0.3333, 0.0, 0.444], ["Si", 0.1667, 0.1667, 0.444], ["Si", 0.3333, 0.5, 0.444], ["Si", 0.5, 0.8333, 0.444], ["Si", 0.5, 0.3333, 0.444], ["Si", 0.6667, 0.6667, 0.444], ["Si", 0.8333, 0.0, 0.444], ["Si", 0.6667, 0.1667, 0.444], ["Si", 0.8333, 0.5, 0.444], ["Si", 0.0, 0.8333, 0.444], ["Si", 0.0, 0.3333, 0.444], ["C", 1.0, 0.5, 0.43], ["C", 0.1667, 0.8333, 0.43], ["C", 0.0, 0.0, 0.43], ["C", 0.1667, 0.3333, 0.43], ["C", 0.3333, 0.6667, 0.43], ["C", 0.3333, 0.1667, 0.43], ["C", 0.5, 0.5, 0.43], ["C", 0.6667, 0.8333, 0.43], ["C", 0.5, 1.0, 0.43], ["C", 0.6667, 0.3333, 0.43], ["C", 0.8333, 0.6667, 0.43], ["C", 0.8333, 0.1667, 0.43], ["Si", 1.0, 0.5, 0.3877], ["Si", 0.1667, 0.8333, 0.3877], ["Si", 0.0, 0.0, 0.3877], ["Si", 0.1667, 0.3333, 0.3877], ["Si", 0.3333, 0.6667, 0.3877], ["Si", 0.3333, 0.1667, 0.3877], ["Si", 0.5, 0.5, 0.3877], ["Si", 0.6667, 0.8333, 0.3877], ["Si", 0.5, 1.0, 0.3877], ["Si", 0.6667, 0.3333, 0.3877], ["Si", 0.8333, 0.6667, 0.3877], ["Si", 0.8333, 0.1667, 0.3877], ["C", 0.1667, 0.6667, 0.3736], ["C", 0.3333, 0.0, 0.3736], ["C", 0.1667, 0.1667, 0.3736], ["C", 0.3333, 0.5, 0.3736], ["C", 0.5, 0.8333, 0.3736], ["C", 0.5, 0.3333, 0.3736], ["C", 0.6667, 0.6667, 0.3736], ["C", 0.8333, 0.0, 0.3736], ["C", 0.6667, 0.1667, 0.3736], ["C", 0.8333, 0.5, 0.3736], ["C", 0.0, 0.8333, 0.3736], ["C", 0.0, 0.3333, 0.3736], ["H", 0.1667, 0.6667, 0.3496], ["H", 0.3333, 0.0, 0.3496], ["H", 0.1667, 0.1667, 0.3496], ["H", 0.3333, 0.5, 0.3496], ["H", 0.5, 0.8333, 0.3496], ["H", 0.5, 0.3333, 0.3496], ["H", 0.6667, 0.6667, 0.3496], ["H", 0.8333, 0.0, 0.3496], ["H", 0.6667, 0.1667, 0.3496], ["H", 0.8333, 0.5, 0.3496], ["H", 0.0, 0.8333, 0.3496], ["H", 0.0, 0.3333, 0.3496], ["Si", 0.0017, 0.5014, 0.9979], ["Si", 0.174, 0.8314, 0.9996], ["Si", 0.0032, 0.9962, 0.9996], ["Si", 0.1702, 0.332, 0.9972], ["Si", 0.3388, 0.6678, 0.9999], ["Si", 0.3322, 0.1653, 0.9978], ["Si", 0.5065, 0.5042, 0.0008], ["Si", 0.6747, 0.8375, 0.0008], ["Si", 0.4995, 0.0014, 0.0003], ["Si", 0.6673, 0.3352, 0.0028], ["Si", 0.8354, 0.6645, 0.002], ["Si", 0.8325, 0.1695, 0.9996], ["C", 0.1699, 0.6644, 0.0136], ["C", 0.3347, 0.0007, 0.0141], ["C", 0.1682, 0.1666, 0.0132], ["C", 0.3364, 0.4998, 0.0127], ["C", 0.5055, 0.8366, 0.0135], ["C", 0.4989, 0.3338, 0.0138], ["C", 0.6709, 0.6703, 0.0151], ["C", 0.8376, 0.0038, 0.0135], ["C", 0.6657, 0.1664, 0.0145], ["C", 0.8365, 0.4992, 0.0152], ["C", 0.0049, 0.8301, 0.014], ["C", 0.0031, 0.3345, 0.012], ["Si", 0.1668, 0.6659, 0.056], ["Si", 0.3332, 0.0002, 0.0562], ["Si", 0.1671, 0.167, 0.0556], ["Si", 0.3333, 0.4995, 0.0558], ["Si", 0.5009, 0.8341, 0.0563], ["Si", 0.4989, 0.3331, 0.0563], ["Si", 0.6672, 0.6674, 0.057], ["Si", 0.8343, 0.001, 0.0561], ["Si", 0.6662, 0.1662, 0.0567], ["Si", 0.8346, 0.5001, 0.0569], ["Si", 0.0015, 0.8329, 0.0563], ["Si", 0.0009, 0.3337, 0.0554], ["C", 0.1667, 0.5, 0.0703], ["C", 0.3333, 0.8333, 0.0703], ["C", 0.1667, 1.0, 0.0703], ["C", 0.3333, 0.3333, 0.0703], ["C", 0.5, 0.6667, 0.0703], ["C", 0.5, 0.1667, 0.0703], ["C", 0.6667, 0.5, 0.0703], ["C", 0.8333, 0.8333, 0.0703], ["C", 0.6667, 1.0, 0.0703], ["C", 0.8333, 0.3333, 0.0703], ["C", 0.0, 0.6667, 0.0703], ["C", 0.0, 0.1667, 0.0703], ["Si", 0.1667, 0.5, 0.1126], ["Si", 0.3333, 0.8333, 0.1126], ["Si", 0.1667, 1.0, 0.1126], ["Si", 0.3333, 0.3333, 0.1126], ["Si", 0.5, 0.6667, 0.1126], ["Si", 0.5, 0.1667, 0.1126], ["Si", 0.6667, 0.5, 0.1126], ["Si", 0.8333, 0.8333, 0.1126], ["Si", 0.6667, 1.0, 0.1126], ["Si", 0.8333, 0.3333, 0.1126], ["Si", 0.0, 0.6667, 0.1126], ["Si", 0.0, 0.1667, 0.1126], ["C", 0.1667, 0.6667, 0.1267], ["C", 0.3333, 0.0, 0.1267], ["C", 0.1667, 0.1667, 0.1267], ["C", 0.3333, 0.5, 0.1267], ["C", 0.5, 0.8333, 0.1267], ["C", 0.5, 0.3333, 0.1267], ["C", 0.6667, 0.6667, 0.1267], ["C", 0.8333, 0.0, 0.1267], ["C", 0.6667, 0.1667, 0.1267], ["C", 0.8333, 0.5, 0.1267], ["C", 0.0, 0.8333, 0.1267], ["C", 0.0, 0.3333, 0.1267], ["Si", 0.1667, 0.6667, 0.169], ["Si", 0.3333, 0.0, 0.169], ["Si", 0.1667, 0.1667, 0.169], ["Si", 0.3333, 0.5, 0.169], ["Si", 0.5, 0.8333, 0.169], ["Si", 0.5, 0.3333, 0.169], ["Si", 0.6667, 0.6667, 0.169], ["Si", 0.8333, 0.0, 0.169], ["Si", 0.6667, 0.1667, 0.169], ["Si", 0.8333, 0.5, 0.169], ["Si", 0.0, 0.8333, 0.169], ["Si", 0.0, 0.3333, 0.169], ["C", 1.0, 0.5, 0.1829], ["C", 0.1667, 0.8333, 0.1829], ["C", 0.0, 0.0, 0.1829], ["C", 0.1667, 0.3333, 0.1829], ["C", 0.3333, 0.6667, 0.1829], ["C", 0.3333, 0.1667, 0.1829], ["C", 0.5, 0.5, 0.1829], ["C", 0.6667, 0.8333, 0.1829], ["C", 0.5, 1.0, 0.1829], ["C", 0.6667, 0.3333, 0.1829], ["C", 0.8333, 0.6667, 0.1829], ["C", 0.8333, 0.1667, 0.1829], ["Si", 1.0, 0.5, 0.2253], ["Si", 0.1667, 0.8333, 0.2253], ["Si", 0.0, 0.0, 0.2253], ["Si", 0.1667, 0.3333, 0.2253], ["Si", 0.3333, 0.6667, 0.2253], ["Si", 0.3333, 0.1667, 0.2253], ["Si", 0.5, 0.5, 0.2253], ["Si", 0.6667, 0.8333, 0.2253], ["Si", 0.5, 1.0, 0.2253], ["Si", 0.6667, 0.3333, 0.2253], ["Si", 0.8333, 0.6667, 0.2253], ["Si", 0.8333, 0.1667, 0.2253], ["C", 0.1667, 0.6667, 0.2394], ["C", 0.3333, 0.0, 0.2394], ["C", 0.1667, 0.1667, 0.2394], ["C", 0.3333, 0.5, 0.2394], ["C", 0.5, 0.8333, 0.2394], ["C", 0.5, 0.3333, 0.2394], ["C", 0.6667, 0.6667, 0.2394], ["C", 0.8333, 0.0, 0.2394], ["C", 0.6667, 0.1667, 0.2394], ["C", 0.8333, 0.5, 0.2394], ["C", 0.0, 0.8333, 0.2394], ["C", 0.0, 0.3333, 0.2394], ["H", 0.1667, 0.6667, 0.2633], ["H", 0.3333, 0.0, 0.2633], ["H", 0.1667, 0.1667, 0.2633], ["H", 0.3333, 0.5, 0.2633], ["H", 0.5, 0.8333, 0.2633], ["H", 0.5, 0.3333, 0.2633], ["H", 0.6667, 0.6667, 0.2633], ["H", 0.8333, 0.0, 0.2633], ["H", 0.6667, 0.1667, 0.2633], ["H", 0.8333, 0.5, 0.2633], ["H", 0.0, 0.8333, 0.2633], ["H", 0.0, 0.3333, 0.2633], ["Be", 0.2708, 0.0101, 0.8948], ["N", 0.2297, 0.5024, 0.9129], ["La", 0.9946, 0.965, 0.7936], ["O", 0.437, 0.8393, 0.6994], ["Be", 0.1676, 0.2705, 0.745], ["Be", 0.3298, 0.0171, 0.6618], ["O", 0.9114, 0.5224, 0.8947], ["O", 0.8642, 0.9934, 0.9133], ["Be", 0.9689, 0.8017, 0.7325], ["O", 0.8164, 0.6394, 0.9656], ["Be", 0.5366, 0.6462, 0.8779], ["O", 0.0175, 0.3475, 0.8082], ["Be", 0.33, 0.1991, 0.9225], ["O", 0.9424, 0.8388, 0.8804], ["O", 0.3246, 0.7274, 0.7473], ["O", 0.3838, 0.538, 0.8598], ["La", 0.7525, 0.7458, 0.6848], ["O", 0.8293, 0.6305, 0.6496], ["La", 0.0158, 0.159, 0.6843], ["N", 0.9987, 0.9741, 0.9624], ["Be", 0.2766, 0.4047, 0.9317], ["Be", 0.7813, 0.474, 0.6653], ["Be", 0.2116, 0.9254, 0.8305], ["Be", 0.9992, 0.9859, 0.901], ["Be", 0.3522, 0.0707, 0.7997], ["La", 0.9908, 0.7003, 0.9292], ["La", 0.5067, 0.4222, 0.7676], ["N", 0.6724, 0.7246, 0.8559], ["O", 0.3775, 0.3571, 0.9145], ["O", 0.9941, 0.5076, 0.9613], ["O", 0.3354, 0.6745, 0.6487], ["N", 0.5197, 0.6584, 0.7366], ["N", 0.9608, 0.9528, 0.652], ["N", 0.8518, 0.4708, 0.6967], ["N", 0.4796, 0.997, 0.6529], ["Be", 0.4535, 0.8305, 0.6634], ["N", 0.7026, 0.3734, 0.7499], ["O", 0.4857, 0.9995, 0.9622], ["Be", 0.6866, 0.7383, 0.7512], ["O", 0.6156, 0.9661, 0.7471], ["Be", 0.5134, 0.3275, 0.6644], ["O", 0.3271, 0.0274, 0.7007], ["O", 0.1778, 0.8752, 0.6494], ["N", 0.4809, 0.2208, 0.7919], ["O", 0.7382, 0.8145, 0.7814], ["La", 0.4129, 0.3006, 0.8423], ["Be", 0.3324, 0.8109, 0.9491], ["O", 0.3705, 0.8069, 0.9152], ["N", 0.2193, 0.2215, 0.716], ["La", 0.9911, 0.3489, 0.9198], ["La", 0.7885, 0.5704, 0.8527], ["Be", 0.1368, 0.3207, 0.7945], ["O", 0.2956, 0.3995, 0.8068], ["O", 0.6245, 0.9641, 0.8076], ["N", 0.5038, 0.3379, 0.7021], ["O", 0.7479, 0.2087, 0.7825], ["O", 0.0299, 0.5217, 0.6487], ["Be", 0.3545, 0.5978, 0.7501], ["O", 0.0375, 0.7896, 0.828], ["La", 0.815, 0.1691, 0.8365], ["Be", 0.0553, 0.8891, 0.666], ["N", 0.3228, 0.1452, 0.9598], ["Be", 0.8388, 0.3455, 0.7621], ["O", 0.3236, 0.9123, 0.8091], ["N", 0.532, 0.6609, 0.9138], ["O", 0.8074, 0.1762, 0.9632], ["Be", 0.182, 0.5366, 0.6619], ["O", 0.0763, 0.373, 0.8647], ["Be", 0.6547, 0.042, 0.7773], ["Be", 0.349, 0.1928, 0.7074], ["Be", 0.1773, 0.9394, 0.7211], ["O", 0.8036, 0.7177, 0.7343], ["Be", 0.7332, 0.3946, 0.9002], ["O", 0.3606, 0.69, 0.9636], ["N", 0.658, 0.3258, 0.65], ["O", 0.2221, 0.6033, 0.8263], ["Be", 0.6607, 0.177, 0.6632], ["Be", 0.6781, 0.4935, 0.9525], ["N", 0.8049, 0.1554, 0.6518], ["Be", 0.4202, 0.0859, 0.945], ["Be", 0.0761, 0.4461, 0.7283], ["N", 0.6315, 0.3349, 0.8658], ["O", 0.5053, 0.4806, 0.6503], ["O", 0.6021, 0.511, 0.8157], ["O", 0.6678, 0.3429, 0.9658], ["Be", 0.2331, 0.4703, 0.8787], ["O", 0.6746, 0.4952, 0.9177], ["O", 0.3529, 0.173, 0.6498], ["Be", 0.5822, 0.6825, 0.9472], ["Be", 0.1524, 0.053, 0.9465], ["Be", 0.012, 0.5375, 0.6838], ["O", 0.2197, 0.4428, 0.7467], ["O", 0.6308, 0.8417, 0.65], ["Be", 0.2846, 0.7115, 0.7125], ["Be", 0.4791, 0.0173, 0.6953], ["Be", 0.527, 0.4974, 0.9166], ["O", 0.2285, 0.0727, 0.8199], ["N", 0.163, 0.5624, 0.6983], ["Be", 0.8238, 0.8676, 0.8601], ["La", 0.3722, 0.4636, 0.6955], ["Be", 0.6209, 0.2995, 0.7165], ["Be", 0.8454, 0.4924, 0.732], ["O", 0.1792, 0.3353, 0.9606], ["O", 0.9412, 0.2839, 0.7185], ["Be", 0.6961, 0.0508, 0.7182], ["N", 0.1063, 0.8708, 0.7541], ["La", 0.6284, 0.9729, 0.9172], ["N", 0.6468, 0.1613, 0.7022], ["N", 0.165, 0.0565, 0.9101], ["Be", 0.1027, 0.446, 0.8342], ["O", 0.2272, 0.91, 0.8666], ["O", 0.5954, 0.0449, 0.8691], ["O", 0.4253, 0.1072, 0.9093], ["O", 0.7621, 0.9751, 0.6981], ["O", 0.487, 0.6839, 0.8092], ["Be", 0.062, 0.8446, 0.861], ["Be", 0.5906, 0.1851, 0.8864], ["Be", 0.8574, 0.9407, 0.9461], ["O", 0.1775, 0.377, 0.6514], ["Be", 0.6269, 0.2538, 0.777], ["Be", 0.3687, 0.6549, 0.9202], ["O", 0.0887, 0.1896, 0.7731], ["Be", 0.5921, 0.6431, 0.8259], ["La", 0.4262, 0.8364, 0.8459], ["N", 0.7194, 0.239, 0.9137], ["O", 0.6898, 0.8375, 0.9626], ["Be", 0.7222, 0.2511, 0.9486], ["Be", 0.4995, 0.8116, 0.7344], ["Be", 0.82, 0.299, 0.7024], ["Be", 0.3425, 0.5491, 0.8229], ["O", 0.5402, 0.5285, 0.9638], ["La", 0.1406, 0.6988, 0.7825], ["O", 0.1959, 0.8218, 0.9627], ["O", 0.9782, 0.494, 0.7518], ["O", 0.892, 0.005, 0.8404], ["Be", 0.7265, 0.9967, 0.6653], ["O", 0.0321, 0.86, 0.6998], ["Be", 0.619, 0.8245, 0.7976]]}, "structure_after_r2scan": {"lattice_angstrom": [[9.228, 5.328, 0.0], [-9.228, 5.328, 0.0], [0.0, 0.0, 44.71]], "sites_fractional": [["Si", 0.0015, 0.5027, 0.6122], ["Si", 0.1669, 0.8398, 0.6122], ["Si", 0.9871, 0.9888, 0.6146], ["Si", 0.1664, 0.34, 0.6143], ["Si", 0.3338, 0.6694, 0.6113], ["Si", 0.3335, 0.1697, 0.6127], ["Si", 0.4998, 0.497, 0.6136], ["Si", 0.6601, 0.8352, 0.6124], ["Si", 0.4954, 0.0024, 0.6136], ["Si", 0.6633, 0.3298, 0.6121], ["Si", 0.8323, 0.6599, 0.613], ["Si", 0.827, 0.1658, 0.6142], ["C", 0.1672, 0.6709, 0.5988], ["C", 0.3318, 0.0032, 0.5981], ["C", 0.1613, 0.1662, 0.6019], ["C", 0.3344, 0.5015, 0.5993], ["C", 0.4968, 0.8358, 0.5983], ["C", 0.4981, 0.3339, 0.5979], ["C", 0.6659, 0.6677, 0.6008], ["C", 0.8287, 0.9993, 0.5991], ["C", 0.6627, 0.1646, 0.5982], ["C", 0.8326, 0.4971, 0.5983], ["C", 0.9965, 0.8291, 0.5988], ["C", 0.9983, 0.3337, 0.5997], ["Si", 0.1667, 0.6678, 0.5565], ["Si", 0.3336, 0.0008, 0.5563], ["Si", 0.1652, 0.1666, 0.5578], ["Si", 0.3336, 0.4997, 0.5568], ["Si", 0.4997, 0.8344, 0.5563], ["Si", 0.4994, 0.3331, 0.5563], ["Si", 0.6667, 0.667, 0.5572], ["Si", 0.8325, 0.9999, 0.557], ["Si", 0.6657, 0.1658, 0.5566], ["Si", 0.8335, 0.4992, 0.5564], ["Si", 0.9992, 0.8323, 0.5567], ["Si", 0.9992, 0.3328, 0.5571], ["C", 0.1667, 0.5, 0.5427], ["C", 0.3333, 0.8333, 0.5427], ["C", 0.1667, 1.0, 0.5427], ["C", 0.3333, 0.3333, 0.5427], ["C", 0.5, 0.6667, 0.5427], ["C", 0.5, 0.1667, 0.5427], ["C", 0.6667, 0.5, 0.5427], ["C", 0.8333, 0.8333, 0.5427], ["C", 0.6667, 1.0, 0.5427], ["C", 0.8333, 0.3333, 0.5427], ["C", 0.0, 0.6667, 0.5427], ["C", 0.0, 0.1667, 0.5427], ["Si", 0.1667, 0.5, 0.5003], ["Si", 0.3333, 0.8333, 0.5003], ["Si", 0.1667, 1.0, 0.5003], ["Si", 0.3333, 0.3333, 0.5003], ["Si", 0.5, 0.6667, 0.5003], ["Si", 0.5, 0.1667, 0.5003], ["Si", 0.6667, 0.5, 0.5003], ["Si", 0.8333, 0.8333, 0.5003], ["Si", 0.6667, 1.0, 0.5003], ["Si", 0.8333, 0.3333, 0.5003], ["Si", 0.0, 0.6667, 0.5003], ["Si", 0.0, 0.1667, 0.5003], ["C", 0.1667, 0.6667, 0.4862], ["C", 0.3333, 0.0, 0.4862], ["C", 0.1667, 0.1667, 0.4862], ["C", 0.3333, 0.5, 0.4862], ["C", 0.5, 0.8333, 0.4862], ["C", 0.5, 0.3333, 0.4862], ["C", 0.6667, 0.6667, 0.4862], ["C", 0.8333, 0.0, 0.4862], ["C", 0.6667, 0.1667, 0.4862], ["C", 0.8333, 0.5, 0.4862], ["C", 0.0, 0.8333, 0.4862], ["C", 0.0, 0.3333, 0.4862], ["Si", 0.1667, 0.6667, 0.444], ["Si", 0.3333, 0.0, 0.444], ["Si", 0.1667, 0.1667, 0.444], ["Si", 0.3333, 0.5, 0.444], ["Si", 0.5, 0.8333, 0.444], ["Si", 0.5, 0.3333, 0.444], ["Si", 0.6667, 0.6667, 0.444], ["Si", 0.8333, 0.0, 0.444], ["Si", 0.6667, 0.1667, 0.444], ["Si", 0.8333, 0.5, 0.444], ["Si", 0.0, 0.8333, 0.444], ["Si", 0.0, 0.3333, 0.444], ["C", 1.0, 0.5, 0.43], ["C", 0.1667, 0.8333, 0.43], ["C", 0.0, 0.0, 0.43], ["C", 0.1667, 0.3333, 0.43], ["C", 0.3333, 0.6667, 0.43], ["C", 0.3333, 0.1667, 0.43], ["C", 0.5, 0.5, 0.43], ["C", 0.6667, 0.8333, 0.43], ["C", 0.5, 1.0, 0.43], ["C", 0.6667, 0.3333, 0.43], ["C", 0.8333, 0.6667, 0.43], ["C", 0.8333, 0.1667, 0.43], ["Si", 1.0, 0.5, 0.3877], ["Si", 0.1667, 0.8333, 0.3877], ["Si", 0.0, 0.0, 0.3877], ["Si", 0.1667, 0.3333, 0.3877], ["Si", 0.3333, 0.6667, 0.3877], ["Si", 0.3333, 0.1667, 0.3877], ["Si", 0.5, 0.5, 0.3877], ["Si", 0.6667, 0.8333, 0.3877], ["Si", 0.5, 1.0, 0.3877], ["Si", 0.6667, 0.3333, 0.3877], ["Si", 0.8333, 0.6667, 0.3877], ["Si", 0.8333, 0.1667, 0.3877], ["C", 0.1667, 0.6667, 0.3736], ["C", 0.3333, 0.0, 0.3736], ["C", 0.1667, 0.1667, 0.3736], ["C", 0.3333, 0.5, 0.3736], ["C", 0.5, 0.8333, 0.3736], ["C", 0.5, 0.3333, 0.3736], ["C", 0.6667, 0.6667, 0.3736], ["C", 0.8333, 0.0, 0.3736], ["C", 0.6667, 0.1667, 0.3736], ["C", 0.8333, 0.5, 0.3736], ["C", 0.0, 0.8333, 0.3736], ["C", 0.0, 0.3333, 0.3736], ["H", 0.1667, 0.6667, 0.3496], ["H", 0.3333, 0.0, 0.3496], ["H", 0.1667, 0.1667, 0.3496], ["H", 0.3333, 0.5, 0.3496], ["H", 0.5, 0.8333, 0.3496], ["H", 0.5, 0.3333, 0.3496], ["H", 0.6667, 0.6667, 0.3496], ["H", 0.8333, 0.0, 0.3496], ["H", 0.6667, 0.1667, 0.3496], ["H", 0.8333, 0.5, 0.3496], ["H", 0.0, 0.8333, 0.3496], ["H", 0.0, 0.3333, 0.3496], ["Si", 0.0006, 0.5, 0.9981], ["Si", 0.173, 0.8301, 0.9995], ["Si", 0.002, 0.9953, 0.9996], ["Si", 0.1693, 0.3309, 0.9975], ["Si", 0.3379, 0.6668, 1.0], ["Si", 0.3308, 0.1636, 0.9978], ["Si", 0.5055, 0.503, 0.0009], ["Si", 0.6732, 0.8364, 0.001], ["Si", 0.4992, 0.0009, 0.0004], ["Si", 0.6668, 0.3343, 0.0029], ["Si", 0.8341, 0.6635, 0.0021], ["Si", 0.8319, 0.1684, 0.9998], ["C", 0.1692, 0.6635, 0.0136], ["C", 0.3339, 0.9995, 0.014], ["C", 0.1674, 0.1657, 0.0133], ["C", 0.3358, 0.4991, 0.0129], ["C", 0.5045, 0.8357, 0.0136], ["C", 0.4983, 0.3328, 0.0138], ["C", 0.6699, 0.6695, 0.0152], ["C", 0.8365, 0.0028, 0.0136], ["C", 0.6654, 0.1659, 0.0146], ["C", 0.8357, 0.4985, 0.0153], ["C", 0.0042, 0.8293, 0.0139], ["C", 0.0024, 0.3335, 0.0122], ["Si", 0.1666, 0.6657, 0.0559], ["Si", 0.333, 0.9998, 0.0561], ["Si", 0.1669, 0.1666, 0.0556], ["Si", 0.3332, 0.4993, 0.0558], ["Si", 0.5008, 0.834, 0.0562], ["Si", 0.4986, 0.3328, 0.0562], ["Si", 0.6671, 0.6673, 0.0569], ["Si", 0.8341, 0.0009, 0.0561], ["Si", 0.6661, 0.1661, 0.0567], ["Si", 0.8345, 0.4999, 0.0568], ["Si", 0.0014, 0.8325, 0.0562], ["Si", 0.0007, 0.3334, 0.0554], ["C", 0.1667, 0.5, 0.0703], ["C", 0.3333, 0.8333, 0.0703], ["C", 0.1667, 1.0, 0.0703], ["C", 0.3333, 0.3333, 0.0703], ["C", 0.5, 0.6667, 0.0703], ["C", 0.5, 0.1667, 0.0703], ["C", 0.6667, 0.5, 0.0703], ["C", 0.8333, 0.8333, 0.0703], ["C", 0.6667, 1.0, 0.0703], ["C", 0.8333, 0.3333, 0.0703], ["C", 0.0, 0.6667, 0.0703], ["C", 0.0, 0.1667, 0.0703], ["Si", 0.1667, 0.5, 0.1126], ["Si", 0.3333, 0.8333, 0.1126], ["Si", 0.1667, 1.0, 0.1126], ["Si", 0.3333, 0.3333, 0.1126], ["Si", 0.5, 0.6667, 0.1126], ["Si", 0.5, 0.1667, 0.1126], ["Si", 0.6667, 0.5, 0.1126], ["Si", 0.8333, 0.8333, 0.1126], ["Si", 0.6667, 1.0, 0.1126], ["Si", 0.8333, 0.3333, 0.1126], ["Si", 0.0, 0.6667, 0.1126], ["Si", 0.0, 0.1667, 0.1126], ["C", 0.1667, 0.6667, 0.1267], ["C", 0.3333, 0.0, 0.1267], ["C", 0.1667, 0.1667, 0.1267], ["C", 0.3333, 0.5, 0.1267], ["C", 0.5, 0.8333, 0.1267], ["C", 0.5, 0.3333, 0.1267], ["C", 0.6667, 0.6667, 0.1267], ["C", 0.8333, 0.0, 0.1267], ["C", 0.6667, 0.1667, 0.1267], ["C", 0.8333, 0.5, 0.1267], ["C", 0.0, 0.8333, 0.1267], ["C", 0.0, 0.3333, 0.1267], ["Si", 0.1667, 0.6667, 0.169], ["Si", 0.3333, 0.0, 0.169], ["Si", 0.1667, 0.1667, 0.169], ["Si", 0.3333, 0.5, 0.169], ["Si", 0.5, 0.8333, 0.169], ["Si", 0.5, 0.3333, 0.169], ["Si", 0.6667, 0.6667, 0.169], ["Si", 0.8333, 0.0, 0.169], ["Si", 0.6667, 0.1667, 0.169], ["Si", 0.8333, 0.5, 0.169], ["Si", 0.0, 0.8333, 0.169], ["Si", 0.0, 0.3333, 0.169], ["C", 1.0, 0.5, 0.1829], ["C", 0.1667, 0.8333, 0.1829], ["C", 0.0, 0.0, 0.1829], ["C", 0.1667, 0.3333, 0.1829], ["C", 0.3333, 0.6667, 0.1829], ["C", 0.3333, 0.1667, 0.1829], ["C", 0.5, 0.5, 0.1829], ["C", 0.6667, 0.8333, 0.1829], ["C", 0.5, 1.0, 0.1829], ["C", 0.6667, 0.3333, 0.1829], ["C", 0.8333, 0.6667, 0.1829], ["C", 0.8333, 0.1667, 0.1829], ["Si", 1.0, 0.5, 0.2253], ["Si", 0.1667, 0.8333, 0.2253], ["Si", 0.0, 0.0, 0.2253], ["Si", 0.1667, 0.3333, 0.2253], ["Si", 0.3333, 0.6667, 0.2253], ["Si", 0.3333, 0.1667, 0.2253], ["Si", 0.5, 0.5, 0.2253], ["Si", 0.6667, 0.8333, 0.2253], ["Si", 0.5, 1.0, 0.2253], ["Si", 0.6667, 0.3333, 0.2253], ["Si", 0.8333, 0.6667, 0.2253], ["Si", 0.8333, 0.1667, 0.2253], ["C", 0.1667, 0.6667, 0.2394], ["C", 0.3333, 0.0, 0.2394], ["C", 0.1667, 0.1667, 0.2394], ["C", 0.3333, 0.5, 0.2394], ["C", 0.5, 0.8333, 0.2394], ["C", 0.5, 0.3333, 0.2394], ["C", 0.6667, 0.6667, 0.2394], ["C", 0.8333, 0.0, 0.2394], ["C", 0.6667, 0.1667, 0.2394], ["C", 0.8333, 0.5, 0.2394], ["C", 0.0, 0.8333, 0.2394], ["C", 0.0, 0.3333, 0.2394], ["H", 0.1667, 0.6667, 0.2633], ["H", 0.3333, 0.0, 0.2633], ["H", 0.1667, 0.1667, 0.2633], ["H", 0.3333, 0.5, 0.2633], ["H", 0.5, 0.8333, 0.2633], ["H", 0.5, 0.3333, 0.2633], ["H", 0.6667, 0.6667, 0.2633], ["H", 0.8333, 0.0, 0.2633], ["H", 0.6667, 0.1667, 0.2633], ["H", 0.8333, 0.5, 0.2633], ["H", 0.0, 0.8333, 0.2633], ["H", 0.0, 0.3333, 0.2633], ["Be", 0.2659, 0.0084, 0.8945], ["N", 0.227, 0.4965, 0.9129], ["La", 0.9891, 0.9598, 0.7927], ["O", 0.4368, 0.8389, 0.6995], ["Be", 0.1632, 0.2662, 0.7455], ["Be", 0.3305, 0.0159, 0.6616], ["O", 0.9072, 0.5164, 0.8945], ["O", 0.8604, 0.9913, 0.9134], ["Be", 0.9703, 0.8015, 0.7322], ["O", 0.814, 0.638, 0.9656], ["Be", 0.5323, 0.6398, 0.8778], ["O", 0.005, 0.3498, 0.8083], ["Be", 0.3276, 0.1961, 0.9228], ["O", 0.9379, 0.8357, 0.8803], ["O", 0.326, 0.7241, 0.7473], ["O", 0.379, 0.5346, 0.86], ["La", 0.7501, 0.7418, 0.685], ["O", 0.8296, 0.629, 0.6498], ["La", 0.0178, 0.1538, 0.6842], ["N", 0.9961, 0.9746, 0.9623], ["Be", 0.2757, 0.401, 0.9324], ["Be", 0.7825, 0.4708, 0.665], ["Be", 0.2051, 0.9187, 0.83], ["Be", 0.9945, 0.9829, 0.9006], ["Be", 0.3445, 0.0605, 0.7983], ["La", 0.9839, 0.6938, 0.9292], ["La", 0.5068, 0.416, 0.7658], ["N", 0.6675, 0.7152, 0.8554], ["O", 0.3777, 0.3545, 0.9156], ["O", 0.9914, 0.5044, 0.9615], ["O", 0.335, 0.6736, 0.6488], ["N", 0.5194, 0.6548, 0.7356], ["N", 0.9587, 0.9499, 0.6519], ["N", 0.8495, 0.465, 0.6967], ["N", 0.4793, 0.9958, 0.6529], ["Be", 0.4503, 0.8296, 0.6635], ["N", 0.7052, 0.372, 0.7506], ["O", 0.4879, 0.0026, 0.9624], ["Be", 0.6846, 0.7364, 0.7511], ["O", 0.6154, 0.9609, 0.7473], ["Be", 0.5139, 0.3252, 0.6643], ["O", 0.3288, 0.0262, 0.7008], ["O", 0.1777, 0.8747, 0.6493], ["N", 0.4738, 0.2102, 0.7896], ["O", 0.7302, 0.8033, 0.7823], ["La", 0.4058, 0.2917, 0.8409], ["Be", 0.3212, 0.7975, 0.9483], ["O", 0.3641, 0.7989, 0.9147], ["N", 0.2199, 0.2143, 0.7175], ["La", 0.9889, 0.3427, 0.9204], ["La", 0.7836, 0.5596, 0.8522], ["Be", 0.1227, 0.3165, 0.795], ["O", 0.2796, 0.3912, 0.8078], ["O", 0.6185, 0.9559, 0.8082], ["N", 0.5052, 0.3355, 0.7022], ["O", 0.7425, 0.2005, 0.7825], ["O", 0.029, 0.5204, 0.6489], ["Be", 0.3543, 0.5933, 0.7495], ["O", 0.0325, 0.7843, 0.8277], ["La", 0.8088, 0.1612, 0.8378], ["Be", 0.0531, 0.8851, 0.6658], ["N", 0.3194, 0.142, 0.9598], ["Be", 0.839, 0.3426, 0.7642], ["O", 0.3194, 0.9059, 0.8093], ["N", 0.53, 0.6574, 0.9138], ["O", 0.8059, 0.1735, 0.9633], ["Be", 0.1816, 0.5378, 0.662], ["O", 0.0726, 0.3649, 0.8646], ["Be", 0.6505, 0.0341, 0.778], ["Be", 0.3511, 0.1896, 0.708], ["Be", 0.1789, 0.9406, 0.7209], ["O", 0.806, 0.7241, 0.7342], ["Be", 0.7297, 0.39, 0.9005], ["O", 0.3589, 0.6874, 0.9636], ["N", 0.6576, 0.3227, 0.6501], ["O", 0.2146, 0.5994, 0.827], ["Be", 0.6582, 0.1721, 0.6631], ["Be", 0.6754, 0.4903, 0.9528], ["N", 0.805, 0.1527, 0.6521], ["Be", 0.4162, 0.0815, 0.9452], ["Be", 0.0766, 0.4427, 0.7279], ["N", 0.6257, 0.3282, 0.8664], ["O", 0.5052, 0.479, 0.6505], ["O", 0.5934, 0.4997, 0.8152], ["O", 0.6661, 0.3408, 0.9659], ["Be", 0.2287, 0.463, 0.8787], ["O", 0.6741, 0.4924, 0.9181], ["O", 0.3531, 0.1718, 0.6499], ["Be", 0.5805, 0.6801, 0.9474], ["Be", 0.149, 0.0533, 0.9465], ["Be", 0.0106, 0.5349, 0.684], ["O", 0.2195, 0.4392, 0.7459], ["O", 0.6327, 0.8398, 0.65], ["Be", 0.2844, 0.7118, 0.7126], ["Be", 0.4792, 0.0157, 0.6958], ["Be", 0.5264, 0.4935, 0.9167], ["O", 0.2224, 0.0653, 0.8185], ["N", 0.1629, 0.5631, 0.6983], ["Be", 0.8196, 0.8589, 0.8599], ["La", 0.3671, 0.4562, 0.695], ["Be", 0.6267, 0.2998, 0.716], ["Be", 0.8484, 0.4834, 0.7322], ["O", 0.1773, 0.3325, 0.9609], ["O", 0.9471, 0.2822, 0.7166], ["Be", 0.6948, 0.0458, 0.7185], ["N", 0.1076, 0.8679, 0.7539], ["La", 0.624, 0.9699, 0.9187], ["N", 0.6473, 0.1576, 0.7024], ["N", 0.161, 0.0563, 0.9099], ["Be", 0.0931, 0.4427, 0.8347], ["O", 0.2221, 0.9077, 0.8663], ["O", 0.5886, 0.0379, 0.8699], ["O", 0.42, 0.1017, 0.9093], ["O", 0.7631, 0.9725, 0.6984], ["O", 0.4786, 0.6743, 0.8093], ["Be", 0.0558, 0.8392, 0.8608], ["Be", 0.5831, 0.1782, 0.8873], ["Be", 0.8543, 0.9402, 0.9463], ["O", 0.176, 0.3745, 0.6515], ["Be", 0.6227, 0.2451, 0.7758], ["Be", 0.3668, 0.6491, 0.9194], ["O", 0.074, 0.1871, 0.7731], ["Be", 0.5849, 0.6327, 0.8256], ["La", 0.4166, 0.8275, 0.8473], ["N", 0.7142, 0.2338, 0.914], ["O", 0.6876, 0.836, 0.9626], ["Be", 0.7198, 0.2476, 0.949], ["Be", 0.4987, 0.8082, 0.7343], ["Be", 0.8222, 0.2925, 0.7011], ["Be", 0.3342, 0.5425, 0.8235], ["O", 0.539, 0.5268, 0.964], ["La", 0.1412, 0.6945, 0.7824], ["O", 0.1935, 0.8192, 0.9623], ["O", 0.9786, 0.4856, 0.7518], ["O", 0.8877, 0.9987, 0.8406], ["Be", 0.7303, 0.9932, 0.6653], ["O", 0.0335, 0.8614, 0.6998], ["Be", 0.6118, 0.8154, 0.7986]]}, "definitions": "The barrier for holes is the channel's valence edge less the insulator's, and that for electrons is the insulator's conduction edge less the channel's. By our own rule, the glass's valence edge passes over one filled level for every 20 anions, which in oxides usually puts it 0.2 to 0.7 eV under the highest, and with nitrogen can put it further. Its conduction edge passes over up to as many empty levels that are spread over fewer than ten atoms.", "run_times": ["r²SCAN and HSE06 on the channel's crystal (8 atoms): 8 s on 16 vCPUs (Intel Xeon).", "melt, quench and vibrations of the glass with PET-MAD, 6 runs (137 atoms): 2,754 to 4,425 s each on 4 vCPUs (AMD EPYC).", "r²SCAN relaxation of the glass in the DFT code, 6 runs (137 atoms): 261 to 776 s each on 16 vCPUs (Intel Xeon).", "levels of the glass in the DFT code, once with HSE06 and twice with dielectric-dependent PBE0, 6 runs (137 atoms): 295 to 473 s each on 16 vCPUs (Intel Xeon).", "melt and quench of the insulator on the channel with PET-MAD, 10 runs (306 atoms): 993 to 2,965 s each on 16 vCPUs (AMD EPYC, Intel Xeon).", "r²SCAN relaxation of the stack in the DFT code, 10 runs (402 atoms): 225 to 844 s each on 16 vCPUs (Intel Xeon)."]}